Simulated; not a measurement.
{"formula": "MgInPuCl6", "space_group": "P-31c", "property": "band gap", "method": {"name": "HSE06, without phonons or spin–orbit coupling", "program": "dft", "known_error": "We have no test on such magnets, and in our tests on four magnetic dioxides of actinides HSE06 missed the measured gap by 0.3 eV on average."}, "notes": ["The least direct gap is taken within one spin.", "Spin–orbit coupling, which is left out, splits a partly filled f shell, and may change this gap markedly.", "The remaining notes are on the crystal's structure and ground state.", "A partly filled 5f shell has several states in r²SCAN, and a calculation can end in one that is up to 0.1 eV per atom above the lowest, with another gap and another ranking of the magnetic orders.", "r²SCAN puts the filled 5f levels of plutonium too high and the empty ones too low, so the real gap may be much wider than r²SCAN's, as it was by 1.5 to 2 eV in our tests of three dioxides.", "r²SCAN+rVV10 can choose the wrong magnetic order, or give one to a crystal that really has none."], "caution": "The crystal's structure or ground state is in some doubt; see the notes after the results.", "structure": {"cell": {"a": 6.87, "c": 13.063}, "sites": [["Mg", "2c", "1/3", "2/3", 0.25], ["In", "2b", 0, 0, 0], ["Pu", "2d", "2/3", "1/3", 0.25], ["Cl", "12i", 0.0238, 0.3839, 0.138]], "relaxed_in": "r²SCAN+rVV10", "starting_structure": "a calculated one from the Alexandria database"}, "values": {"band_gap_eV": 3.14, "gap_type": "indirect", "valence_top_at": "Γ", "conduction_bottom_at": "M", "least_direct_gap_eV": 3.18, "least_direct_gap_at": "H", "band_gap_with_spin_orbit_eV": null}, "ground_state": {"method": "r²SCAN+rVV10", "program": "dft", "energy_above_hull_meV_per_atom": 64, "band_gap_eV": 1.08, "band_gap_with_spin_orbit_eV": 0.93, "magnetic_order": "ferromagnetic", "kind_of_order_is_decided_in_this_method": false}, "notes_on_the_results": {"notes": ["Both edges belong to the majority spin.", "HSE06 with spin–orbit coupling isn't set up here for magnets. The change that the coupling makes in r²SCAN+rVV10 would leave a gap of 2.99 eV, but what it does to this partly filled shell there needn't hold in HSE06.", "The remaining notes are on the crystal's structure and ground state.", "The ground state's moments on plutonium are the spins alone, without the orbital moments that spin–orbit coupling brings. The real moments on plutonium, and their order, may be quite different, or they may vanish.", "The magnetic order is undecided, since the lowest states are too close to rank with confidence.", "A distortion to a lower symmetry strains the crystal by up to 0.3% and shifts atoms by up to 0.02 Å, which is averaged out in the structure that is given."]}, "run_times": {"this_property": ["HSE06 single point with band energies (18 atoms, 18 k-points, bands at 6 k-points, spin-polarised): 16 min on 16 vCPUs (Intel Xeon).", "HSE06 single point with band energies (18 atoms, 18 k-points, bands at 6 k-points, spin-polarised): 7.5 min on 32 vCPUs (Intel Xeon).", "PBEsol+U single point, 2 runs (18 atoms, 9 k-points, spin-polarised): 21 to 40 s each on 4 vCPUs (Intel Xeon).", "PBEsol+U search for the lowest filling of the orbitals (18 atoms, 9 k-points, spin-polarised, light settings): 1.7 min on 4 vCPUs (Intel Xeon).", "Together these used 8.4 vCPU-hours."]}}